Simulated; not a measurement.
{"formula": "BaIn2SnBi2", "space_group": "Pmc2_1", "property": "band gap", "method": {"name": "HSE06, without phonons or spin–orbit coupling, but for the values that name the coupling", "program": "dft", "known_error": "In our tests HSE06 closed several narrow gaps, of up to 0.3 eV, and an optical one of 0.75 eV. A zero can also be false where the real crystal has a lower symmetry."}, "structure": {"cell": {"a": 5.052, "b": 9.857, "c": 8.081}, "sites": [["Ba", "2a", 0, 0.0925, 0], ["In", "2a", 0, 0.3346, 0.3234], ["In", "2b", 0.5, 0.4176, 0.0427], ["Sn", "2b", 0.5, 0.182, 0.6893], ["Bi", "2a", 0, 0.3685, 0.693], ["Bi", "2b", 0.5, 0.1326, 0.3105]], "relaxed_in": "r²SCAN+rVV10", "starting_structure": "a calculated one from the Alexandria database"}, "values": {"band_gap_eV": 0.0, "band_gap_with_spin_orbit_eV": 0.0}, "ground_state": {"method": "r²SCAN+rVV10", "program": "dft", "energy_above_hull_meV_per_atom": 154, "band_gap_eV": 0.0, "band_gap_with_spin_orbit_eV": 0.0, "magnetic_order": "none"}, "notes_on_the_results": {"notes": ["When HSE06 is made self-consistent with spin–orbit coupling, there is still no gap."]}, "run_times": {"this_property": ["HSE06 single point with band energies (12 atoms, 54 k-points, bands at 10 k-points): 49 s on 32 vCPUs (Intel Xeon).", "r²SCAN+SOC single point with band energies (12 atoms, 72 k-points, with a search for the band edges over many further k-points): 49 s on 16 vCPUs (AMD EPYC).", "HSE06+SOC single point with band energies (12 atoms, 54 k-points, bands at 4 k-points): 14 min on 16 vCPUs (Intel Xeon).", "r²SCAN single point (12 atoms, 24 k-points): 23 s on 4 vCPUs (Intel Xeon).", "r²SCAN single point (12 atoms, 240 k-points): 35 s on 16 vCPUs (Intel Xeon).", "r²SCAN single point with band energies (12 atoms, 108 k-points, bands at 135 k-points): 50 s on 16 vCPUs (Intel Xeon).", "Together these used 4.7 vCPU-hours."]}}